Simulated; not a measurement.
{"formula": "YCuTeS", "space_group": "R-3m", "property": "band gap", "method": {"name": "HSE06, without phonons or spin–orbit coupling, but for the values that name the coupling", "program": "dft", "known_error": "In our tests on 80 compounds of Cu or Ag, HSE06 missed the measured gap by 0.35 eV on average, and was usually too narrow."}, "notes": ["The change that spin–orbit coupling makes to the gap is from HSE06 made self-consistent with it.", "Coordinates of k are in the reciprocal axes of the conventional cell."], "structure": {"cell": {"a": 4.392, "c": 34.025}, "sites": [["Y", "6c", 0, 0, 0.1128], ["Cu", "6c", 0, 0, 0.3077], ["Te", "6c", 0, 0, 0.3848], ["S", "6c", 0, 0, 0.1967]], "relaxed_in": "r²SCAN", "starting_structure": "a calculated one from the Alexandria database"}, "values": {"band_gap_eV": 1.93, "gap_type": "indirect", "valence_top_at": "Γ", "conduction_bottom_at": "zone-boundary point k = (0, 0.5, 1)", "least_direct_gap_eV": 2.18, "least_direct_gap_at": "zone-boundary point k = (0, 0, 1.5)", "band_gap_with_spin_orbit_eV": 1.72, "least_direct_gap_with_spin_orbit_eV": 1.97}, "ground_state": {"method": "r²SCAN", "program": "dft", "energy_above_hull_meV_per_atom": 80, "band_gap_eV": 1.37, "band_gap_with_spin_orbit_eV": 1.21, "magnetic_order": "none"}, "notes_on_the_results": {"notes": ["The remaining notes are on the crystal's structure and ground state.", "Another structure of this formula, one built by analogy with a form of LaCuTeS, in space group P2_1/c, lies 45 meV per atom below the crystal."]}, "run_times": {"this_property": ["HSE06 single point with band energies, 2 runs (8 atoms): 7 s (25 k-points, bands at 3 k-points) and 42 s (100 k-points, bands at 5 k-points) on 16 vCPUs.", "HSE06+SOC single point with band energies (8 atoms, 25 k-points, bands at 3 k-points): 87 s on 16 vCPUs (Intel Xeon).", "Together these used 36 vCPU-minutes."]}}